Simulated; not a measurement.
{"material": "amorphous SiO₂/largely crystalline HfO₂ with an oxide layer of 50% Sc and 50% Te", "family": "dipole layers between amorphous silica and largely crystalline hafnia", "design": {"dopant": "Sc", "codopant": "Te", "share": 50}, "added_cations_1e14_per_cm2": {"Sc": 3.63, "Te": 3.63}, "method": "Learned potentials made this structure. NEP89 quenched the two films, and PET-MAD relaxed them, and then, with every mass set to 25 u, melted the middle of the stack at 5000 K, held it at 3200 K for 4.5 ps, cooled it to 1400 K in 9 ps and then to 100 K, and relaxed it. r²SCAN at 500 eV (PAW, Γ point, dipole correction) then relaxed it for up to 12 steps, towards 0.12 eV/Å. Atoms tagged 0 stayed where the potentials put them, and those tagged 2 moved as one body. The undoped stacks' and crystalline oxides' values were calculated beforehand in the DFT code, with the same PAW files. A threshold shift is the vacuum step of a blank, which is the same stack with a layer of HfO₂, less this stack's.", "check_against_measurements": "This method missed its check: for six elements, differences between mean shifts were 0.32 V off, where 0.25 was allowed and predicting no change gives 0.44. That supports a large change's direction, and not its size. The other quantities are unchecked. Measured with Sc alone, in other stacks: −0.05 V for a whole film of its oxide, with fixed charge taken out (Adachi et al., ECS Transactions 11(4), 157, 2007). No measured shift was compared for Te.", "limits": "There is no silicon channel, gate metal or fixed charge, and the layer was put at the interface by hand. The potentials have no explicit long-range electrostatics. PET-MAD's energies favour large dipoles more than r²SCAN's do, so it probably exaggerates differences between layers. The slab's free faces can set its gap. The melt's height is fixed by an assumed volume for each oxide, which the added thickness mostly repeats.", "note": "This is one small glass. Its step scatters from glass to glass by 0.6 to 1.2 V, depending on the layer, so only the mean of many is a prediction. A state's shares are as the DFT code divides it among the atoms, and another division would give other shares.", "zero_of_the_shifts": "The blank only adds HfO₂ to HfO₂, which should shift nothing, yet its vacuum step lies 0.26 ± 0.05 V from that of the stack with no layer, for an unknown cause. So the zero of these shifts is unsure by about that much, and those from the blank were mostly more negative than the measured ones.", "threshold_shift_of_all_cells_V": {"mean": -0.511, "standard_error": 0.065, "cells": 126, "mean_from_the_stack_with_no_layer": -0.248}, "r2SCAN": {"vacuum_step_hafnia_less_silica_eV": -1.05, "slab_gap_eV": 3.494, "highest_filled_state_shares": {"Si": 0.0, "O": 0.93, "Hf": 0.06, "Sc": 0.0, "Te": 0.01}, "lowest_empty_state_shares": {"Si": 0.01, "O": 0.44, "Hf": 0.04, "Sc": 0.07, "Te": 0.44}, "threshold_shift_V": -0.803, "largest_force_left_eV_per_angstrom": 0.396, "dopants": {"Sc": {"effective_coordination_number": 4.72, "oxygen_bond_angstrom": 2.053, "share_of_its_oxygens_on_Si": 0.29, "share_of_its_oxygens_on_Hf": 0.59}, "Te": {"effective_coordination_number": 3.27, "oxygen_bond_angstrom": 1.948, "share_of_its_oxygens_on_Si": 0.43, "share_of_its_oxygens_on_Hf": 0.43}}, "Si_O_Si_bridges": 42, "oxygens_on_one_Si": 12, "O_O_bonds": 0}, "structure_from_the_learned_potentials": {"cell_angstrom": [10.5, 10.5, 29.0], "elements": "Si Si Si O O O O O Si O O O O O O O O O Si O Si O O O Si O O O O O Si O Si O O Si Si O Si Si Si O O O Si O O O Si O O Si O Si Si O O O O O O O O Si O O O Si Si O Si Si Hf O O Hf Hf O Hf O O O O O O Hf O Hf O Hf Hf O O Hf Hf O O O O Hf O O Hf O O O O Hf Hf Hf O Hf O O O O O Hf O O O O O Hf O Hf Hf O Hf O O O Hf O Hf O O O O O Hf O O O Sc O O O O O Te O O O Te O Sc Te O Sc O O O Sc Te O", "tags": "1010001100100101101101001010101101011000111101100110110100011001010110001221222122211212222212121222111211211122111121211121212211112222212111211111111111111111111111", "positions_angstrom": [[4.607, 8.541, 11.254], [5.356, 6.507, 6.05], [5.45, 1.79, 9.393], [4.18, 5.397, 5.889], [1.628, 4.806, 5.817], [1.114, 8.47, 7.984], [4.598, 2.804, 10.275], [3.486, 3.567, 12.471], [8.049, 5.33, 6.262], [6.78, 2.412, 8.714], [9.576, 1.292, 10.403], [6.089, 2.103, 6.198], [2.906, 4.525, 8.113], [1.637, 2.879, 14.017], [0.042, 10.028, 6.185], [0.749, 3.24, 10.216], [5.887, 4.417, 11.984], [6.75, 5.894, 5.456], [2.824, 5.607, 9.33], [5.612, 9.374, 12.229], [1.043, 8.726, 6.392], [5.459, 7.95, 10.011], [2.514, 9.02, 5.832], [9.442, 9.755, 8.518], [0.496, 1.716, 9.733], [4.476, 9.098, 7.736], [3.91, 7.438, 12.216], [7.927, 3.803, 6.77], [2.072, 9.552, 12.644], [8.487, 1.21, 6.967], [0.196, 4.693, 10.672], [3.49, 9.495, 10.541], [0.017, 8.71, 9.142], [10.039, 2.263, 15.348], [3.513, 2.834, 6.176], [0.594, 1.667, 14.224], [9.054, 1.352, 11.931], [0.571, 7.324, 5.731], [4.574, 1.642, 6.549], [4.758, 7.742, 8.57], [2.85, 3.931, 13.895], [10.357, 1.165, 12.875], [5.984, 0.667, 10.436], [5.757, 1.288, 13.147], [0.358, 5.767, 6.17], [1.725, 0.904, 10.447], [0.775, 9.043, 10.504], [5.62, 6.753, 7.632], [9.351, 6.058, 8.696], [1.412, 5.688, 10.178], [9.293, 4.946, 9.868], [4.083, 9.208, 6.155], [3.922, 5.254, 10.445], [9.727, 5.579, 13.634], [9.804, 0.37, 7.389], [9.608, 7.43, 9.478], [4.896, 7.964, 5.43], [0.142, 5.61, 7.791], [4.504, 1.344, 8.154], [7.97, 0.131, 12.127], [10.36, 4.934, 12.256], [0.369, 1.413, 8.094], [4.37, 0.25, 5.731], [4.511, 4.038, 11.3], [9.456, 5.36, 5.435], [9.978, 7.169, 13.696], [3.315, 7.041, 8.736], [2.009, 9.93, 11.06], [6.364, 0.292, 11.96], [8.207, 6.273, 7.582], [3.06, 4.377, 6.49], [7.349, 2.369, 7.178], [4.733, 7.78, 19.046], [10.166, 5.288, 23.513], [6.67, 8.095, 23.569], [8.637, 0.246, 19.411], [1.42, 9.246, 23.138], [10.168, 0.038, 23.514], [8.417, 3.996, 23.142], [6.698, 3.384, 15.361], [1.418, 7.776, 21.747], [1.417, 5.252, 21.555], [3.167, 5.288, 23.509], [10.223, 8.77, 16.426], [10.303, 4.931, 14.972], [3.168, 1.412, 22.039], [8.801, 3.779, 17.28], [8.42, 9.245, 23.142], [6.665, 2.846, 23.57], [6.667, 1.409, 22.044], [1.418, 3.996, 23.137], [8.416, 2.525, 21.756], [9.237, 1.053, 17.684], [3.169, 6.662, 22.039], [8.633, 4.817, 19.159], [4.927, 0.002, 21.556], [3.816, 3.899, 15.211], [3.169, 8.098, 23.564], [4.924, 5.252, 21.557], [4.919, 3.996, 23.139], [3.565, 9.248, 19.833], [4.087, 7.317, 17.293], [1.595, 9.348, 19.727], [8.419, 7.775, 21.753], [1.373, 2.427, 17.213], [10.093, 6.371, 19.883], [8.417, 5.249, 21.559], [3.558, 5.99, 15.978], [9.639, 7.889, 18.306], [5.084, 2.83, 16.566], [4.921, 7.776, 21.751], [10.166, 1.41, 22.042], [0.178, 4.094, 18.904], [4.786, 2.455, 18.533], [8.491, 6.323, 17.894], [3.318, 6.486, 19.913], [8.418, 10.5, 21.559], [4.97, 4.476, 19.419], [6.668, 5.286, 23.516], [1.515, 0.222, 18.372], [6.129, 6.516, 19.72], [1.229, 0.379, 14.938], [1.417, 0.001, 21.555], [0.222, 3.976, 16.659], [10.171, 8.098, 23.565], [4.884, 0.568, 19.391], [4.922, 9.246, 23.14], [1.416, 2.525, 21.748], [1.501, 2.342, 19.221], [6.451, 1.264, 16.912], [5.436, 9.527, 15.144], [1.247, 7.726, 18.574], [6.67, 6.66, 22.043], [4.919, 2.527, 21.75], [10.168, 6.661, 22.041], [6.669, 0.036, 23.518], [3.17, 0.039, 23.508], [6.77, 1.0, 19.938], [3.166, 2.848, 23.563], [6.88, 3.962, 19.47], [1.563, 5.679, 19.196], [3.075, 1.334, 20.03], [10.169, 2.848, 23.566], [8.055, 9.18, 18.211], [6.747, 9.785, 16.666], [5.451, 9.554, 18.236], [1.776, 5.383, 17.098], [10.003, 9.239, 19.805], [2.488, 5.511, 14.035], [3.992, 1.354, 15.671], [4.259, 0.132, 14.301], [8.313, 2.697, 12.349], [4.829, 4.78, 17.403], [8.278, 10.48, 15.403], [7.198, 5.9, 15.571], [10.228, 1.521, 20.003], [0.462, 0.538, 16.756], [2.194, 7.519, 13.152], [2.881, 7.852, 14.846], [6.856, 3.466, 13.308], [5.485, 6.201, 14.957], [2.778, 3.983, 19.456], [7.75, 7.863, 15.407], [8.179, 2.049, 16.291], [9.292, 8.933, 14.739], [8.033, 5.337, 13.78]]}, "structure_after_r2SCAN": {"cell_angstrom": [10.5, 10.5, 29.0], "elements": "Si Si Si O O O O O Si O O O O O O O O O Si O Si O O O Si O O O O O Si O Si O O Si Si O Si Si Si O O O Si O O O Si O O Si O Si Si O O O O O O O O Si O O O Si Si O Si Si Hf O O Hf Hf O Hf O O O O O O Hf O Hf O Hf Hf O O Hf Hf O O O O Hf O O Hf O O O O Hf Hf Hf O Hf O O O O O Hf O O O O O Hf O Hf Hf O Hf O O O Hf O Hf O O O O O Hf O O O Sc O O O O O Te O O O Te O Sc Te O Sc O O O Sc Te O", "tags": "1010001100100101101101001010101101011000111101100110110100011001010110001221222122211212222212121222111211211122111121211121212211112222212111211111111111111111111111", "positions_angstrom": [[4.702, 8.588, 11.229], [5.356, 6.507, 6.05], [5.462, 1.776, 9.388], [4.18, 5.397, 5.889], [1.628, 4.806, 5.817], [1.114, 8.47, 7.984], [4.624, 2.807, 10.28], [4.445, 3.754, 12.739], [8.049, 5.33, 6.262], [6.78, 2.412, 8.714], [9.571, 1.442, 10.376], [6.089, 2.103, 6.198], [2.906, 4.525, 8.113], [2.034, 3.011, 13.516], [0.042, 10.028, 6.185], [0.842, 3.282, 10.156], [6.332, 4.582, 11.339], [6.75, 5.894, 5.456], [2.819, 5.61, 9.326], [5.79, 9.34, 12.165], [1.043, 8.726, 6.392], [5.497, 7.954, 9.975], [2.514, 9.02, 5.832], [9.442, 9.755, 8.518], [0.52, 1.758, 9.715], [4.476, 9.098, 7.736], [4.031, 7.488, 12.195], [7.927, 3.803, 6.77], [2.084, 9.534, 12.616], [8.487, 1.21, 6.967], [0.234, 4.709, 10.623], [3.56, 9.556, 10.565], [0.017, 8.71, 9.142], [10.411, 2.555, 15.138], [3.513, 2.834, 6.176], [0.906, 1.925, 13.988], [9.105, 1.481, 11.928], [0.571, 7.324, 5.731], [4.574, 1.642, 6.549], [4.758, 7.742, 8.57], [3.247, 4.041, 13.813], [10.487, 1.378, 12.766], [6.034, 0.654, 10.403], [5.827, 1.232, 13.09], [0.358, 5.767, 6.17], [1.727, 0.91, 10.429], [0.82, 9.042, 10.475], [5.62, 6.753, 7.632], [9.351, 6.058, 8.696], [1.399, 5.748, 10.122], [9.31, 4.928, 9.847], [4.083, 9.208, 6.155], [3.834, 5.226, 10.518], [9.89, 5.727, 13.534], [9.804, 0.37, 7.389], [9.605, 7.432, 9.476], [4.896, 7.964, 5.43], [0.142, 5.61, 7.791], [4.504, 1.344, 8.154], [8.092, 0.195, 12.079], [10.437, 4.94, 12.204], [0.369, 1.413, 8.094], [4.37, 0.25, 5.731], [4.82, 4.144, 11.152], [9.456, 5.36, 5.435], [10.124, 7.307, 13.46], [3.315, 7.041, 8.736], [2.042, 9.94, 11.045], [6.484, 0.283, 11.912], [8.207, 6.273, 7.582], [3.06, 4.377, 6.49], [7.349, 2.369, 7.178], [5.202, 7.935, 18.867], [10.574, 5.508, 23.305], [7.077, 8.315, 23.36], [9.019, 0.43, 19.191], [1.828, 9.466, 22.929], [10.576, 0.258, 23.306], [8.825, 4.215, 22.934], [6.917, 3.791, 15.221], [1.826, 7.996, 21.539], [1.824, 5.472, 21.347], [3.575, 5.508, 23.3], [10.56, 8.985, 16.172], [10.566, 5.186, 14.867], [3.576, 1.632, 21.83], [9.069, 3.925, 17.146], [8.828, 9.465, 22.934], [7.073, 3.065, 23.361], [7.075, 1.629, 21.836], [1.825, 4.216, 22.929], [8.823, 2.744, 21.547], [9.578, 1.25, 17.443], [3.577, 6.882, 21.831], [8.952, 5.078, 19.024], [5.334, 0.221, 21.348], [3.887, 4.049, 15.304], [3.577, 8.318, 23.356], [5.331, 5.472, 21.349], [5.326, 4.216, 22.931], [3.974, 9.395, 19.623], [4.604, 7.467, 17.077], [2.002, 9.601, 19.509], [8.826, 7.995, 21.545], [1.658, 2.674, 17.034], [10.474, 6.628, 19.705], [8.825, 5.469, 21.35], [3.795, 6.198, 15.868], [10.051, 8.104, 18.064], [5.364, 2.99, 16.427], [5.328, 7.996, 21.542], [10.574, 1.63, 21.833], [0.503, 4.313, 18.778], [5.134, 2.594, 18.378], [9.043, 6.462, 17.613], [3.775, 6.617, 19.68], [8.825, 10.72, 21.351], [5.247, 4.55, 19.262], [7.075, 5.506, 23.308], [1.919, 0.425, 18.099], [6.744, 6.911, 19.599], [1.602, 0.683, 14.715], [1.824, 0.221, 21.347], [0.477, 4.227, 16.566], [10.579, 8.318, 23.357], [5.262, 0.692, 19.236], [5.329, 9.466, 22.931], [1.824, 2.745, 21.54], [1.852, 2.525, 19.019], [6.763, 1.477, 16.598], [5.611, 9.641, 15.094], [1.67, 7.942, 18.398], [7.077, 6.88, 21.834], [5.326, 2.746, 21.541], [10.575, 6.881, 21.832], [7.076, 0.256, 23.31], [3.577, 0.258, 23.299], [7.156, 1.187, 19.72], [3.574, 3.068, 23.355], [7.201, 4.22, 19.33], [1.912, 5.9, 19.06], [3.431, 1.484, 19.822], [10.576, 3.068, 23.358], [8.453, 9.371, 17.989], [7.089, 9.938, 16.437], [5.88, 9.728, 18.07], [2.072, 5.618, 16.983], [10.423, 9.472, 19.567], [2.819, 5.593, 13.805], [4.279, 1.559, 15.45], [4.428, 0.202, 14.213], [8.279, 2.752, 12.421], [5.203, 4.936, 17.289], [8.593, 10.703, 15.186], [7.293, 5.92, 15.463], [10.615, 1.704, 19.787], [0.809, 0.746, 16.523], [2.305, 7.511, 13.064], [2.938, 7.902, 14.772], [6.89, 3.868, 13.06], [5.656, 6.22, 14.677], [3.106, 4.15, 19.27], [8.027, 8.071, 15.262], [8.515, 2.244, 16.061], [9.504, 9.087, 14.544], [8.213, 5.485, 13.698]]}, "run_times": ["melt and quench of 2 cells with the learned potential PET-MAD, 64 runs (166 atoms): 2,055 to 4,814 s each on 4 vCPUs (AMD EPYC, Intel Xeon).", "r²SCAN relaxation, 128 runs (166 atoms): 116 to 928 s each on 16 vCPUs (AMD EPYC, Intel Xeon).", "HSE06 single point, 4 runs (166 atoms): 445 to 542 s each on 16 vCPUs (AMD EPYC)."]}